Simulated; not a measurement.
{"formula": "Ca2GeO4", "space_group": "I4/mmm", "property": "refractive index and optical absorption", "method": {"name": "r²SCAN by independent particles, moved to HSE06's gap, without excitons, local fields, phonons or spin–orbit coupling", "program": "dft", "known_error": "In our tests on 54 crystals with direct gaps over 1.2 eV, it missed the refractive index measured below the gap by 3% on average, while Abbe numbers were about a quarter too high, and absorption near the edge was often only half the measured."}, "notes": ["The remaining notes are on the crystal's structure and ground state.", "A real form can lie above another if it is made at high pressure or temperature. DFT can also misrank two forms, as r²SCAN puts rutile above anatase, and hcp Co above bcc.", "The gap in r²SCAN is typically 20 to 30% too narrow, by our tests."], "structure": {"cell": {"a": 3.73, "c": 11.706}, "sites": [["Ca", "4e", 0, 0, 0.3543], ["Ge", "2a", 0, 0, 0], ["O", "4c", 0, 0.5, 0], ["O", "4e", 0, 0, 0.1614]], "relaxed_in": "r²SCAN", "starting_structure": "a calculated one from the Materials Project"}, "values": {"refractive_index_at_long_wavelengths": 1.86, "electronic_permittivity": 3.45, "refractive_index_at_589_nm": 1.88, "refractive_index_at_589_nm_by_polarisation": {"across c": 1.87, "along c": 1.9}, "birefringence_at_long_wavelengths": 0.027, "birefringence_at_589_nm": 0.029, "abbe_number": 49, "onset_of_direct_absorption_at_1_per_μm_eV": 5.66, "onset_above_band_gap_eV": 0.57, "onset_of_direct_absorption_at_10_per_μm_eV": 6.38, "direct_absorption_at_589_nm_per_μm": 0, "efficiency_of_an_ideal_solar_cell_0.5_μm_thick_by_direct_absorption_percent": 0.0}, "ground_state": {"method": "r²SCAN", "program": "dft", "energy_above_hull_meV_per_atom": 99, "magnetic_order": "none"}, "notes_on_the_results": {"notes": ["Every transition is moved up by 1.06 eV, which makes the least direct gap 5.61 eV, as in HSE06. The band gap in HSE06 is 5.09 eV, and without phonons nothing is absorbed between the two.", "The transition across r²SCAN's least direct gap, at Γ, is allowed: its Kane energy 2|p|²/m is 2.6 eV, as a mean over polarisations (3.9 across c and 0.00 along c). That is summed over the 2 transitions within about 0.03 eV of the lowest.", "Some polarisation reaches 1 per μm at 5.63 eV, and at 5.96 eV all of them do, a spread of 0.33 eV. By axis, it is first reached at 5.63 eV across c and 5.96 eV along c.", "Up to 13 eV, the mean ε₂, smoothed, has peaks of 4.4 at 8.1 eV, 5.1 at 9.5 eV and 3.8 at 11.8 eV.", "The onsets share the error of HSE06's gap. In our tests on crystals other than halides to which it gave 4 to 6 eV, HSE06 missed 14 measured band gaps by 0.4 eV on average, nearly always too narrow, and 28 edges of absorption by as much, either way.", "The remaining notes are on the crystal's structure and ground state.", "The crystal lies 99 meV per atom above another structure of this formula, a measured one (COD 2104154) in space group Pnma."]}, "run_times": {"this_property": ["HSE06 single point with band energies (7 atoms, 75 k-points, bands at 3 k-points): 29 s on 16 vCPUs (AMD EPYC).", "r²SCAN single point with independent-particle optics, 2 runs (7 atoms, 243 k-points): 9 s (1 k-point for the optics, 23 empty bands) and 62 s (30 empty bands) on 4 vCPUs (AMD EPYC).", "Together these used 12 vCPU-minutes."]}}